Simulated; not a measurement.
{"formula": "AgZnPS4", "space_group": "Pna2_1", "property": "point defect", "of": {"defect": "F on S's site", "site": ["S", "4a", 0.168, 0.9465, 0.8549]}, "method": {"name": "r²SCAN supercell at one k-point, searched from several starting structures in PBEsol, corrected for its size, and set against HSE06's band edges", "program": "VASP 6.6.1, with our DFT code for the band edges and the permittivity, and pydefect 0.10.1 for the correction"}, "notes": ["The remaining notes are on the crystal's structure and ground state.", "r²SCAN puts Cu's and Ag's filled d levels too high, so such a compound's gap is typically 0.6 to 1.1 eV too narrow, and can close."], "caution": "Some of these results are doubtful; see the notes after them.", "structure": {"cell": {"a": 12.589, "b": 7.609, "c": 6.117}, "sites": [["Ag", "4a", 0.0731, 0.2195, 0], ["Zn", "4a", 0.1589, 0.4846, 0.4966], ["P", "4a", 0.0952, 0.7314, 0.9945], ["S", "4a", 0.0624, 0.2326, 0.4133], ["S", "4a", 0.113, 0.7482, 0.3295], ["S", "4a", 0.168, 0.9465, 0.8549], ["S", "4a", 0.1696, 0.5099, 0.881]], "relaxed_in": "r²SCAN", "starting_structure": "a measured one from the Crystallography Open Database"}, "values": {"host_band_gap_eV": 3.4, "stable_charges": [1, -1], "transition_levels": [{"charges": "+1/-1", "above_valence_band_eV": 1.87, "below_conduction_band_eV": 1.52}], "formation_energy_with_fermi_level_at_valence_band_top_eV": {"+1": -0.24, "0": 1.93, "-1": 3.5}, "formation_energy_with_fermi_level_in_mid_gap_eV": 1.45, "growth_for_these_energies": {"favours_the_defect": "most", "chemical_potentials_from_elements_at_0_K_eV": {"F": -3.37, "S": -0.31}, "in_equilibrium_with": ["solid ZnS from the Materials Project", "solid Ag₂PS₃ from the Materials Project", "solid PSF₃ (structure by analogy)", "solid Ag₂ZnP₂S₆ from the Materials Project"]}, "capture_of_a_carrier": {"charge_before": 0, "captures": "electron", "zero_phonon_line_eV": 1.82, "relaxation_energy_eV": 0.86, "mean_phonon_energy_meV": 36, "huang_rhys_factor": 24.0, "classical_barrier_to_nonradiative_capture_eV": 0.27, "emission_peak_if_radiative_eV": 0.96, "emission_width_at_300_K_eV": 0.53}}, "ground_state": {"method": "r²SCAN", "program": "our DFT code", "energy_above_hull_meV_per_atom": 0, "magnetic_order": "none"}, "notes_on_the_results": {"notes": ["Charges from +1 to −1 were calculated, in a supercell of 56 atoms whose images lie 9.8 Å apart. There, at one mean-value k-point, away from Γ, VASP relaxed 13 defect structures with PBEsol, and then, with r²SCAN, the best at each charge that the defect held. A relaxation stops, often at its first step in the second functional, once it is predicted to gain under 4 meV more in the first or 8 meV in the second, and that gain is counted. One that runs out of steps may have up to 50 meV left. The size correction (after Kumagai and Oba) uses a static permittivity of 8.4 to 8.7 by axis. Of three sites it is on the one that is lowest at a charge of +1, by 0.22 and 0.25 eV in PBEsol. Its other charges were started only there, and on another site its levels may differ. Of the four sites that S has, only three were calculated.", "Aligned by the mean electrostatic potential, HSE06's valence-band top lies 0.48 eV below r²SCAN's, and its conduction-band bottom 0.27 eV above r²SCAN's, whose gap is 2.64 eV with the supercell's settings. Unless it is said below, a deep level stays put while those edges move, so its depth changes by that edge's shift.", "The level (+1/−1) takes more than one electron at once (negative U), and there the charge 0 lies 0.30 eV higher.", "At a charge of +1, it has 1 P at 1.60 Å, where S had 1 P at 2.06 Å, 1 Zn at 2.36 Å and 1 Ag at 2.56 Å (of which 1 Ag is now 3.50 Å away and 1 Zn is now 3.37 Å away), and lies 0.6 Å off the site, and one Zn atom has moved 0.7 Å away from the defect's site. At a charge of −1, it has 1 Zn at 1.88 Å and 1 Ag at 2.32 Å, where S had 1 P at 2.06 Å, 1 Zn at 2.36 Å and 1 Ag at 2.56 Å (of which 1 P is now 2.80 Å away), and lies 1.0 Å off the site.", "At a charge of 0 the defect can capture an electron from the conduction-band bottom, which frees 1.82 eV. The atoms then move, by 4.1 amu^½ Å in mass-weighted distance, and give 0.86 eV to phonons, so the emission peaks at 0.96 eV. Of that relaxation, 0.09 eV is the correction for the cell's size, mostly for the ions' polarisation beyond it. The motion and its forces are only those within the cell. By the forces that set off that motion, the phonons' mean energy is 36 meV, and so the Huang–Rhys factor is 24. That makes the band 0.41 eV wide at half its height in the cold, and 0.53 eV at 300 K. The two states' parabolas cross 0.27 eV up, which is the classical barrier to capture without light. Any error in HSE06's gap passes into these energies. This capture is at the level (0/−1), 1.57 eV above the valence-band top and 1.82 eV below the conduction-band bottom. That isn't among the levels above, since the state at a charge of 0 misses being stable by 0.30 eV where it comes nearest. In that state, with one unpaired electron and 41% of the atoms' spin on one P, it has 1 Zn at 1.91 Å and 1 Ag at 2.38 Å, where S had 1 P at 2.06 Å, 1 Zn at 2.36 Å and 1 Ag at 2.56 Å (of which 1 P is now 2.68 Å away), and lies 0.7 Å off the site. Stiff modes rule the phonons' mean energy, so the Huang–Rhys factor is a lower bound. The electron is taken from its band's edge, though by this method it first traps itself in this crystal, by 0.32 eV, which would lower the zero-phonon line by as much. In our tests in GaN, this method's emission peaks were 0.15 to 0.9 eV too low.", "F₂ is taken as no richer than at 1000 K and 1 bar, and all else is at 0 K. With the Fermi level less than 0.24 eV above the valence-band top its energy is below zero, so it would form until it had pushed the Fermi level back.", "Only the nearest neighbours are listed, so longer bonds may be left out. HSE06 often makes so wide a gap too narrow, by a few tenths of an eV or, in the widest, by over 2 eV, so levels may lie further from one edge or both than is given, and one just inside the true gap may be missed. The edges' error also passes into the formation energies of charged states, and of those with a shallow or localised carrier."], "on_the_method": {"known_error": "Twenty donors' levels were 0.15 eV from measured ones on average, but the seven deeper than 0.1 eV were 0.4 off and the worst 1.4; formation energies were 0.5 eV off for Schottky and Frenkel pairs, nearly all in halides, and a like calculation of neutral oxygen vacancies was 0.8 eV off."}}, "run_times": {"this_property": ["Our DFT code, r²SCAN single point (28 atoms, 18 k-points): 26 s on 4 vCPUs (AMD EPYC).", "Our DFT code, HSE06 single point with band energies (28 atoms, 18 k-points, bands at 5 k-points): 3.5 min on 32 vCPUs (AMD EPYC).", "Our DFT code, r²SCAN single point with band energies (28 atoms, 32 k-points, bands at 4 k-points): 37 s on 4 vCPUs (AMD EPYC).", "Our DFT code, r²SCAN DFPT Γ-point phonons, permittivity and Born charges with their ground state (28 atoms, 36 k-points, further k-points of its own for the field's response): 5.1 min on 16 vCPUs (AMD EPYC).", "pydefect, finite-size charge corrections, 14 runs: 2 to 3 s each on 4 vCPUs, summing to 34 s.", "Its runs, timed or not, include those on the perfect crystal, and any on an element, but not those behind its hull of competing phases."]}}